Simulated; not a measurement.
{"what": "The passage of one Ru atom through hexagonal bilayer SiO₂ with no defect.", "series": ["Metals through hexagonal bilayer SiO₂ with no defect (the metal changes)", "Ru through openings in hexagonal bilayer SiO₂ (the opening changes)", "Ru through sheets with no defect (the sheet changes)"], "method": "Plane-wave PAW DFT in our DFT code, with a smooth cutoff about 540 eV, Gaussian smearing of 0.01 eV, a dipole correction and a search for lower electronic states at each minimum and top. Structures, and every value that names no other method, are from r²SCAN+rVV10 on Γ alone, at its own lattice constant. The values of HSE06+rVV10, rev-vdW-DF2, RPBE are single points at those structures, and not their own minima or saddles. HSE06's rVV10 has our DFT code's own fitted damping. RPBE has no dispersion. The periodic cell is neutral, with one guest, and the sheet free-standing, with no substrate, metal film or field. Energies are static, with no zero-point or thermal terms, and with collinear spin and no spin–orbit coupling.", "search": "The learned potential PET-MAD-S 1.6 proposed the structures: it dropped the atom on up to ten spots of each face (or of one, where they're alike) and put it at 16 random places in the sheet, all within 3.2 Å of the cell's middle, and relaxed 4 ways through, of which 1 had its minima relaxed in DFT. The minima and tops given here were then relaxed in r²SCAN+rVV10, with every atom free and the cell fixed, the tops by a climbing elastic band. The atom was also dropped on any of the usual sites that those lacked in r²SCAN+rVV10 itself. The path is the lowest over all those hops, which may be joined through copies by symmetry. Hops that looked far lower than the highest weren't climbed. No path was tried on which the atom stays behind in place of one of the sheet's, so a lower route may exist.", "lab_check": "The barriers are unchecked, as we found no measured one for a metal's passage through a known opening. Against related measurements, mostly on supported sheets or bulk crystals, r²SCAN+rVV10 missed two of our marks. Taking a top under the free atom's energy plus 0.3 eV as passable, it gave 4 of 5 reported outcomes (3 of them inferred with DFT's help), but not the only one that was blocked, Au at bilayer silica. For K on graphene it gave a binding 46% (0.46 eV) stronger, and a height just over 7% lower, than those on graphite, against marks of 25% and 7%. It met our marks on 6 bond lengths in graphene's holes (1.2% off on average; 4 are EXAFS fits of N-doped carbon powders) and on adatoms' sites and magnetism (5 of 6 right, but not Co's site).", "known_errors": "The search can miss a lower path or minimum. A second one, with other random starts and twice the effort, moved 5 of 58 random cases' barriers by over 0.1 eV: one down by 0.4 eV (53%), and four up by 8 to 14%. Another learned potential led DFT to a barrier over 0.1 eV lower in 2 of 27 (by 4 to 5%), and to such a deeper minimum in 1 of 28 (by 7% of its binding). Cells about twice as large moved 10 barriers by 0.05 eV on average (1.5% of their mean, but 45% of the smallest), and their binding energies by up to 7%, though the cases that depend most on the k-mesh weren't among them. In 4 cases VASP, on the same structures, differed by up to 0.02 eV in the barrier (at most 8%) and up to 0.13 eV in the binding energy (29% of that one).", "definitions": "A minimum counts if the guest has pulled none of the sheet's atoms from its place, or else only where no other was found. A landing is the lowest such one that an atom dropped from that side relaxed into, which can lie within the sheet, or at which the proposed paths stopped at over 2.6 Å from the middle on that side, if the way from there has the same top. A barrier is the path's top over that landing, so it leaves out the energy to get away again afterwards. The binding energy is the free atom's and the empty sheet's, less that of the deepest minimum that counts, which needn't lie on the path. A height is over the sheet's middle plane, as that lies about the atom. The solid metal is hcp Ru.", "empty_sheet": {"cell": "Si28O56", "unstrained_lattice_constant_A": 5.262, "faces_are_alike": true, "widest_straight_channel_radius_to_the_nuclei_A": 2.62, "cell_moment_muB": {"r²SCAN+rVV10": 0.0, "HSE06+rVV10": 0.0, "rev-vdW-DF2": 0.0, "RPBE": 0.0}, "highest_filled_and_lowest_empty_level_from_the_upper_vacuum_eV": {"r²SCAN+rVV10": [-8.43, -2.34], "HSE06+rVV10": [-9.31, -2.25]}}, "free_atom_moment_muB": {"r²SCAN+rVV10": 4.0, "HSE06+rVV10": 4.0, "rev-vdW-DF2": 4.0, "RPBE": 4.0}, "energies": {"barrier_from_above_eV": {"r²SCAN+rVV10": 0.3, "HSE06+rVV10": 0.29, "rev-vdW-DF2": 0.32, "RPBE": 0.41}, "binding_energy_eV": {"r²SCAN+rVV10": 0.34, "HSE06+rVV10": 0.05, "rev-vdW-DF2": 0.62, "RPBE": -0.24}, "top_over_the_free_atom_eV": {"r²SCAN+rVV10": -0.04, "HSE06+rVV10": 0.24, "rev-vdW-DF2": -0.3, "RPBE": 0.65}, "deepest_minimum_over_the_solid_metal_eV": {"r²SCAN+rVV10": 6.33}, "top_over_the_solid_metal_eV": {"r²SCAN+rVV10": 6.63}}, "agreement": {"barrier_from_above": "The 4 functionals span 0.12 eV (40% of r²SCAN+rVV10's value), and agree on the sign.", "binding_energy": "The 4 functionals span 0.86 eV (253% of r²SCAN+rVV10's value), and differ in sign.", "top_over_the_free_atom": "The 4 functionals span 0.95 eV, and differ in sign."}, "rates": {"about": "log₁₀ of the passages a second of an atom at the upper landing, by Arrhenius's law with an assumed, and not calculated, attempt frequency of 10¹³ per second. It leaves out getting away on the far side, and the atom's leaving by easier ways.", "at_100_C": {"r²SCAN+rVV10": 8.9, "HSE06+rVV10": 9.1, "rev-vdW-DF2": 8.7, "RPBE": 7.5, "spread_in_decades": 1.6}, "at_400_C": {"r²SCAN+rVV10": 10.8, "HSE06+rVV10": 10.8, "rev-vdW-DF2": 10.6, "RPBE": 9.9, "spread_in_decades": 0.9}}, "landing_from_above": {"height_A": 2.55, "nearest_neighbours_A": {"O": [2.14, 2.27], "Si": [2.3]}, "guest_hirshfeld_moment_muB": 1.85, "guest_bader_charge_e": 0.06, "largest_move_of_a_sheet_atom_A": 0.79, "cell_moment_muB": {"r²SCAN+rVV10": 2.0, "HSE06+rVV10": 2.0, "rev-vdW-DF2": 2.0, "RPBE": 2.0}, "highest_filled_and_lowest_empty_level_from_the_upper_vacuum_eV": {"r²SCAN+rVV10": [-4.86, -3.34], "HSE06+rVV10": [-5.46, -2.78]}}, "top_of_the_path": {"height_A": 1.58, "nearest_neighbours_A": {"O": [2.22, 2.25], "Si": [2.46, 2.64]}, "guest_hirshfeld_moment_muB": 1.9, "guest_bader_charge_e": 0.11, "largest_move_of_a_sheet_atom_A": 0.78, "cell_moment_muB": {"r²SCAN+rVV10": 2.0, "HSE06+rVV10": 2.0, "rev-vdW-DF2": 2.0, "RPBE": 2.0}, "highest_filled_and_lowest_empty_level_from_the_upper_vacuum_eV": {"r²SCAN+rVV10": [-5.04, -3.42], "HSE06+rVV10": [-5.65, -2.83]}, "energy_of_bending_the_sheet_alone_eV": 1.51}, "path": {"about": "From above to below, in r²SCAN+rVV10. Energies count from the landing from above, and the images' include the smearing's entropy.", "steps": [{"minimum_eV": 0.0, "height_A": 2.55, "nearest_neighbours_A": {"O": [2.14, 2.27], "Si": [2.3]}}, {"hop": "climbed", "top_eV": 0.3, "images_height_A": [2.55, 2.33, 2.4, 2.32, 1.58, 0.97, 0.54, -0.0, -0.01], "images_eV": [0.0, 0.13, 0.07, 0.05, 0.3, 0.18, 0.14, -0.01, -0.02], "images_cell_moment_muB": [2.0, 2.0, 2.0, 2.0, 2.0, 2.0, 4.0, 4.0, 4.0], "its_dips_relaxed": [{"minimum_eV": 0.01, "height_A": 2.56, "nearest_neighbours_A": {"O": [2.14, 2.27], "Si": [2.3]}}]}, {"minimum_eV": -0.02, "height_A": -0.01, "nearest_neighbours_A": {"O": [3.07, 3.07, 3.07, 3.07, 3.08, 3.08], "Si": [3.44, 3.44, 3.44, 3.44, 3.44, 3.44]}}, {"hop": "climbed", "top_eV": 0.29, "images_height_A": [-0.01, -0.65, -1.57, -2.23, -2.47, -2.24, -2.2, -2.01, -2.55], "images_eV": [-0.02, 0.21, 0.29, 0.13, 0.02, 0.09, 0.26, 0.25, 0.0], "images_cell_moment_muB": [4.0, 2.0, 2.0, 2.0, 2.0, 2.0, 2.0, 2.0, 2.0], "its_dips_relaxed": [{"minimum_eV": 0.0, "height_A": -2.55, "nearest_neighbours_A": {"O": [2.14, 2.26], "Si": [2.3]}}]}, {"minimum_eV": 0.0, "height_A": -2.55, "nearest_neighbours_A": {"O": [2.14, 2.27], "Si": [2.3]}}]}, "structures": {"about": "Cartesian positions in Å, from r²SCAN+rVV10, of the guest and of 24 of the sheet's atoms about its way.", "cell": [[13.155, 4.557, 0.0], [-10.524, 9.114, 0.0], [0.0, 0.0, 18.0]], "empty": ["Si 0.00 3.04 1.61", "O 0.00 3.04 0.00", "Si 0.00 3.04 -1.61", "Si 2.63 1.52 1.61", "O 2.63 1.52 0.00", "Si 2.63 1.52 -1.61", "O 1.32 2.29 2.15", "O 1.31 2.26 -2.15", "O 2.62 0.00 2.15", "O 2.65 0.00 -2.15", "O -1.31 2.27 2.15", "O -1.32 2.29 -2.15", "Si 0.00 -3.04 1.61", "O 0.00 -3.04 0.00", "Si 0.00 -3.04 -1.61", "O -1.31 -2.27 2.15", "O -1.32 -2.29 -2.15", "O -2.64 0.00 2.15", "O -2.62 0.00 -2.15", "Si 2.63 -1.52 1.61", "O 2.63 -1.52 0.00", "Si 2.63 -1.52 -1.61", "O 1.32 -2.29 2.15", "O 1.31 -2.26 -2.15"], "landing_from_above": ["Ru 0.80 0.22 2.54", "Si -0.04 3.13 1.63", "O -0.02 3.11 0.02", "Si 0.00 3.06 -1.59", "Si 2.61 1.34 1.66", "O 2.60 1.52 0.04", "Si 2.61 1.51 -1.56", "O 1.22 2.30 2.23", "O 1.27 2.23 -2.11", "O 3.38 -0.16 1.98", "O 2.68 -0.01 -2.11", "O -1.40 2.43 2.16", "O -1.35 2.35 -2.13", "Si 0.04 -2.96 1.58", "O 0.05 -2.96 -0.02", "Si 0.01 -3.01 -1.64", "O -1.35 -2.37 2.14", "O -1.35 -2.33 -2.15", "O -2.44 -0.02 2.16", "O -2.56 0.00 -2.14", "Si 2.79 -1.59 1.53", "O 2.65 -1.69 -0.06", "Si 2.65 -1.56 -1.67", "O 1.25 -1.96 2.12", "O 1.29 -2.23 -2.23"], "top_of_the_path": ["Ru 0.55 -0.06 1.58", "Si 0.01 3.01 1.61", "O 0.03 3.02 0.00", "Si 0.01 3.02 -1.61", "Si 2.72 1.44 1.57", "O 2.69 1.54 -0.04", "Si 2.65 1.52 -1.65", "O 1.23 2.02 2.12", "O 1.31 2.26 -2.17", "O 3.40 0.05 2.12", "O 2.67 0.00 -2.19", "O -1.36 2.35 2.15", "O -1.32 2.28 -2.13", "Si -0.02 -3.05 1.63", "O 0.00 -3.03 0.02", "Si 0.00 -3.03 -1.60", "O -1.42 -2.41 2.16", "O -1.33 -2.30 -2.12", "O -2.55 -0.01 2.17", "O -2.62 -0.01 -2.13", "Si 2.65 -1.35 1.61", "O 2.66 -1.50 -0.02", "Si 2.64 -1.51 -1.63", "O 1.20 -2.10 2.16", "O 1.30 -2.25 -2.14"]}, "run_times": ["relaxation with r²SCAN+rVV10 in our DFT code (12 atoms): 12 s on 8 vCPUs (AMD EPYC).", "starting structures, relaxed by the learned potential PET-MAD-S 1.6 (84 atoms): 62 s on 4 vCPUs (AMD EPYC).", "r²SCAN+rVV10 relaxations in our DFT code, with searches for lower electronic states, 9 runs (84 to 85 atoms): 29 to 509 s each on 16 vCPUs (AMD EPYC).", "a search for resting places and paths, by the learned potential PET-MAD-S 1.6 (85 atoms): 749 s on 8 vCPUs (Intel Xeon).", "r²SCAN+rVV10 climbing elastic band in our DFT code, with a search for lower electronic states at its top, 2 runs (85 atoms): 1,793 to 2,507 s each on 16 vCPUs (AMD EPYC).", "single points in our DFT code, with searches for lower electronic states, by r²SCAN+rVV10, rev-vdW-DF2, RPBE, 4 runs (1 to 85 atoms): 51 to 181 s each on 16 vCPUs (AMD EPYC).", "HSE06+rVV10 single point in our DFT code, started from r²SCAN+rVV10's, with searches for lower electronic states, 4 runs (1 to 85 atoms): 14 to 33 s each on one H200.", "single points in our DFT code, with searches for lower electronic states, by r²SCAN+rVV10 (84 atoms): 28 s on 16 vCPUs (AMD EPYC).", "r²SCAN+rVV10 relaxation of the solid metal in our DFT code (2 atoms): 16 s on 8 vCPUs (AMD EPYC)."]}